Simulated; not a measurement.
{"material": "amorphous Sn₆₂In₂₁Ga₁₇ oxide", "nominal_atomic_percent": {"Ga": 6.05, "In": 7.47, "O": 64.41, "Sn": 22.06}, "how_its_cells_were_made": "The learned potential PET-MAD-S 1.6 cooled 6 melts of about 102 atoms (starting temperature 3200 to 3600 K) at 70 to 78 K/ps, with its pressure corrected to DFT's, to 45% of their starting temperature, and then to 300 K in a few ps. VASP, in r²SCAN+rVV10 without spin, then relaxed each glass's atoms and volume at 0 K. Springs kept the hot anions from pairing. So fast a quench leaves more disorder than a real glass has, and the composition may really crystallise or unmix.", "cell": "Number 2 of 5. One cell's values scatter about the glass's.", "atoms_in_the_cell": {"Ga": 6, "In": 8, "O": 65, "Sn": 22}, "structure": {"method": "A learned potential's quench, last relaxed in r²SCAN+rVV10 by our DFT code.", "cubic_cell_side_angstrom": 10.839, "positions_angstrom": {"Ga": [[1.97, 1.93, 1.68], [3.24, 6.69, 4.25], [9.87, 1.33, 7.47], [3.8, 6.85, 9.12], [9.04, 6.18, 0.09], [9.87, 9.25, 5.81]], "In": [[2.28, 6.5, 1.21], [3.84, 3.07, 4.29], [5.82, 7.1, 0.81], [2.01, 0.96, 9.11], [6.41, 6.46, 7.51], [10.04, 6.17, 7.45], [2.0, 4.9, 6.73], [0.83, 8.93, 2.79]], "O": [[6.58, 1.16, 6.22], [0.42, 5.49, 0.51], [5.93, 5.21, 1.82], [5.41, 0.28, 3.42], [10.56, 4.98, 5.73], [2.47, 9.31, 5.02], [5.13, 9.87, 5.99], [8.04, 1.77, 9.47], [5.77, 3.7, 9.94], [6.09, 1.87, 0.88], [0.89, 2.99, 0.56], [3.9, 7.81, 0.54], [5.04, 10.39, 0.18], [2.71, 0.28, 7.23], [2.0, 3.72, 5.05], [8.0, 4.73, 4.85], [8.07, 9.32, 5.05], [10.75, 10.3, 4.27], [9.16, 2.17, 4.45], [9.77, 7.17, 9.55], [1.78, 7.02, 3.12], [6.38, 8.81, 2.04], [7.73, 10.56, 0.14], [2.77, 9.93, 2.48], [3.6, 2.67, 2.21], [8.14, 10.67, 2.78], [2.11, 9.66, 9.49], [9.0, 4.35, 10.37], [9.03, 10.61, 6.98], [0.78, 7.55, 7.86], [6.43, 3.73, 7.41], [4.57, 7.82, 3.74], [0.62, 9.77, 6.71], [9.88, 9.72, 9.7], [7.73, 7.55, 0.11], [7.71, 8.18, 7.57], [8.88, 5.55, 1.82], [0.87, 1.81, 3.27], [4.85, 1.4, 8.57], [3.64, 5.23, 8.06], [3.33, 0.94, 4.75], [0.61, 4.65, 8.28], [2.38, 6.72, 5.85], [2.72, 2.95, 9.14], [7.52, 6.82, 3.7], [5.59, 6.64, 9.48], [9.22, 2.13, 1.41], [9.85, 7.39, 5.65], [6.7, 10.16, 8.64], [8.19, 5.54, 8.12], [4.05, 2.84, 6.47], [8.88, 2.86, 7.16], [4.07, 5.13, 3.72], [5.97, 3.3, 4.26], [3.88, 8.2, 7.91], [10.62, 4.45, 3.23], [0.41, 1.76, 6.24], [1.25, 8.43, 0.79], [2.48, 0.8, 0.33], [10.74, 1.38, 9.13], [2.11, 6.59, 9.85], [9.82, 7.89, 2.97], [10.64, 10.74, 1.43], [3.33, 4.78, 0.39], [5.5, 6.1, 5.8]], "Sn": [[9.46, 6.02, 4.06], [6.11, 5.4, 4.05], [10.08, 3.97, 1.33], [7.08, 10.01, 6.63], [9.82, 0.89, 2.99], [1.53, 0.29, 5.47], [0.1, 3.24, 4.8], [4.52, 0.9, 6.56], [8.1, 8.83, 9.46], [1.63, 4.45, 10.0], [7.9, 3.69, 8.83], [3.11, 9.7, 0.49], [6.24, 0.85, 9.87], [9.57, 0.7, 10.7], [6.35, 0.01, 1.76], [4.94, 3.65, 0.99], [4.18, 9.72, 4.0], [2.26, 8.47, 6.88], [4.57, 3.49, 8.31], [7.46, 2.92, 5.62], [7.98, 8.66, 3.19], [0.63, 8.26, 9.72]]}}, "density": {"method": "The volume that VASP's r²SCAN+rVV10 gave after the learned potential's quench.", "known_error": "It was 4% from the measured density (root mean square) in 45 oxide glasses and dense films.", "g_per_cm3": 6.51}, "thermal_conductivity": {"method": "Calculated by the harmonic theory of Allen and Feldman, in r²SCAN+rVV10 without spin, by our plane-wave PAW DFT code. That relaxed the cell's atoms again at its volume, to 0.003 eV/Å, and found its force constants by perturbation theory, at 500 eV and Γ. They were interpolated to 4×4×4 wavevectors, with the long-ranged forces of the Born charges. A mode's diffusivity sums its couplings to the others by the heat flux, and we gave that sum's delta function a Gaussian's standard deviation of 1.1 meV, which is four spacings of the lower half of the modes. The modes have Bose–Einstein statistics, and the structure is frozen at every temperature. Anharmonicity, the long free paths of sound waves, any electrons' heat and a film's interfaces are left out.", "known_error": "It usually reads low, and it failed its check on films. For about 55 bulk oxide glasses at room temperature, it gave a median 0.8 of the measured value, and 0.65 to 1.1 for eight in ten. About a quarter of those were measured as diffusivities, which we multiplied by our own heat capacities. For 19 oxide and nitride films the median was 0.8 too, but that range was 0.5 to 1.6, and it predicted the changes between one laboratory's films no better than assuming none. In–Zn and In–Ga–Zn oxides read 0.45 to 0.75, and no oxide of Hf or Zr could be checked. Other temperatures are nearly unchecked, and the cold values can be much lower still, as Si₃N₄'s was at 100 K.", "at_300_k_w_per_m_k": 0.813, "along_x_y_and_z_at_300_k_w_per_m_k": [0.815, 0.836, 0.788], "by_temperature_w_per_m_k": {"100 K": 0.437, "150 K": 0.585, "200 K": 0.689, "250 K": 0.762, "300 K": 0.813, "400 K": 0.877, "500 K": 0.912, "600 K": 0.933}}, "dielectric_response": {"method": "Perturbation theory in r²SCAN+rVV10 by our DFT code, on a shifted 2×2×2 mesh, with the ions' part from the harmonic modes at Γ. One soft mode can dominate that part in a cell.", "known_error": "These weren't themselves checked against measurements. In 356 oxide cells both constants were a median 2% above those of a method in VASP, whose static constant erred by about 25% against measured oxides. That one was 1.6 to 1.8 times too high for five of nine films with much La or Zr, and only 0.4 to 0.6 of the four highest measured constants, those of Nb₂O₅, SrTa₂O₆, LaLuO₃ and a bismuth borate.", "electronic_dielectric_constant": 4.29, "static_dielectric_constant": 15.3, "mean_born_charges_e": {"Ga": 3.02, "In": 3.39, "O": -2.09, "Sn": 4.11}}, "notes_on_the_results": {"remarks": ["One melt gave no relaxation. The relaxation stalled."]}, "run_times": ["r²SCAN+rVV10 relaxation, perturbation theory with a field and Allen–Feldman sums in our DFT code (101 atoms): 614 s on 16 vCPUs (AMD EPYC)."]}